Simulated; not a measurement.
{"formula": "LiYS2", "space_group": "R-3m", "property": "band gap", "method": {"name": "HSE06, without phonons or spin–orbit coupling, but for the values that name the coupling", "program": "dft", "known_error": "In our tests on 150 semiconductors to which it gave 1 to 4 eV, HSE06 missed the measured gap by 0.3 eV on average, and was up to about 1 eV too narrow in ionic ones."}, "notes": ["HSE06's band edges were sought on its k-mesh, at points where the ground state's bands lie at or near their edges, and where its own levels pointed to a narrower gap. So a place that symmetry doesn't fix is usually taken from those bands, and is only rough.", "Coordinates of k are in the reciprocal axes of the conventional cell."], "values": {"band_gap_eV": 2.9, "gap_type": "indirect", "valence_top_at": "near k = (0.06, 0.04, 0)", "conduction_bottom_at": "zone-boundary point k = (0, 0.5, 1)", "least_direct_gap_eV": 4.01, "least_direct_gap_at": "zone-boundary point k = (0, 0.5, 1)", "band_gap_with_spin_orbit_eV": 2.89}, "structure": {"cell": {"a": 3.909, "c": 18.524}, "sites": [["Li", "3a", 0, 0, 0], ["Y", "3b", 0, 0, 0.5], ["S", "6c", 0, 0, 0.2499]], "relaxed_in": "r²SCAN", "starting_structure": "a calculated one from the Materials Project"}, "ground_state": {"method": "r²SCAN", "program": "dft", "energy_above_hull_meV_per_atom": 0, "band_gap_eV": 2.37, "magnetic_order": "none"}, "notes_on_the_results": {"notes": ["The gap with spin–orbit coupling is HSE06's, less the 0.01 eV that the coupling takes from the gap in r²SCAN on this structure."]}, "run_times": {"this_property": ["HSE06 single point with band energies (4 atoms, 108 k-points, bands at 4 k-points): 7 s on 16 vCPUs (AMD EPYC).", "r²SCAN+SOC single point with band energies (4 atoms, 108 k-points, with a search for the band edges over many further k-points): 6 s on 4 vCPUs (AMD EPYC).", "Together these used 2.3 vCPU-minutes.", "Of these, the runs added for a study of the band edges with spin–orbit coupling (methods run: r²SCAN+SOC) used 24 vCPU-seconds.", "A calculation may also rest on runs that weren't added for it."]}}